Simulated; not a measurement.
{"formula": "Sn2SeS3", "space_group": "Cm", "property": "lattice thermal conductivity", "of": {"temperature_K": 300}, "method": {"name": "the phonons' Boltzmann equation with three-phonon, four-phonon and isotope scattering, and wave-like tunnelling between branches, on forces from r²SCAN+rVV10", "program": "The DFT code, phono3py 4.13 and FourPhonon 1.3, with our own scripts for the force constants", "known_error": "In our test of r²SCAN+rVV10 near 300 K on 14 crystals of layers or chains, and none of molecules, it was typically a factor of 1.4 from the measured value, and mostly too high."}, "notes": ["Se and S are ordered here on sites with like surroundings, over which a real sample may mix them at random. The conductivity is the ordered model's. Scattering by disorder is left out, so the disordered alloy's may be several times lower, above all where it mixes unlike masses.", "The conductivity is a mean over directions, for the perfect lattice as it is at 0 K, whether or not that survives to this temperature.", "The force constants were fitted to the forces in 244 randomly displaced supercells, with Born charges found by perturbation theory with r²SCAN.", "Across weak bonds the value is the least sure: in three layered crystals, other random supercells moved it by 11 to 24%, and the ratio of the best direction to the worst by up to 37%.", "The strongest bonds set the cubic forces' share, which says little of a loosely held atom.", "The carriers' medians are weighted by the heat that each mode carries, and that of the free path needn't be the product of the other two. These medians follow whichever modes still carry the heat, so more scattering can raise them.", "The carriers' speed along a direction is only its part that way, and the figures that name no direction are of the mean.", "Branches are counted from the lowest at each wavevector.", "The phonons' mesh has 2,090 wavevectors, and a listed mode's share of the heat is that of all its equivalent wavevectors together. The modes nearest Γ also stand for the longer waves that the mesh misses, so their shares, and those of the lowest frequencies, depend on the mesh.", "Tunnelling between branches is in the conductivity, and is left out of the shares of the heat and of the medians.", "The grains' walls are taken to scatter every phonon. The values by axis within one grain include tunnelling.", "An element's sites are numbered in the order in which the structure lists them.", "Wavevectors q are in the reciprocal axes of the conventional cell.", "The values leave out spin–orbit coupling.", "The remaining notes are on the crystal's structure and ground state.", "The gap in r²SCAN+rVV10 is typically 20 to 30% too narrow, by our tests."], "caution": "The crystal's structure or ground state is in some doubt; see the notes after the results.", "structure": {"cell": {"a": 13.688, "b": 3.704, "c": 6.407, "beta": 117.83}, "sites": [["Sn", "2a", 0, 0, 0], ["Sn", "2a", 0.5004, 0, 0.4974], ["Se", "2a", 0.1332, 0, 0.7982], ["S", "2a", 0.3799, 0, 0.711], ["S", "2a", 0.6196, 0, 0.2848], ["S", "2a", 0.8798, 0, 0.2128]], "relaxed_in": "r²SCAN+rVV10", "starting_structure": "a calculated one from the Open Quantum Materials Database"}, "values": {"conductivity_W_per_m_K": 8.2, "conductivity_by_axis_W_per_m_K": {"a": 3.9, "b": 11, "c": 12}, "principal_conductivities_W_per_m_K": [1.8, 11, 12], "isotopically_pure_conductivity_W_per_m_K": 8.4, "conductivity_in_100_nm_grains_W_per_m_K": 4.8, "conductivity_by_axis_within_one_100_nm_grain_W_per_m_K": {"a": 2.1, "b": 6.9, "c": 6.6}, "frequency_below_which_heat_is_carried_in_100_nm_grains_cm-1": {"50%": 66, "90%": 125}, "percent_of_heat_by_the_lowest_three_branches_in_100_nm_grains": 59, "lattice_thermal_diffusivity_mm2_per_s": 5.2, "isochoric_heat_capacity_MJ_per_m3_K": 1.59, "heat_carriers": {"median_free_path_nm": 56, "median_speed_km_per_s": 2.8, "median_lifetime_ps": 20, "percent_of_heat_capacity_that_carries_half_the_heat": 1.8}, "heat_carriers_along_the_best_direction": {"median_speed_km_per_s": 2.5, "median_lifetime_ps": 18, "percent_of_heat_capacity_that_carries_half_the_heat": 0.91}, "heat_carriers_along_the_worst_direction": {"median_speed_km_per_s": 1.3, "median_lifetime_ps": 74, "percent_of_heat_capacity_that_carries_half_the_heat": 0.14}, "frequency_below_which_heat_is_carried_cm-1": {"50%": 48, "90%": 111}, "percent_of_heat_by_frequency_cm-1": {"0 to 20": 9, "20 to 40": 35, "40 to 60": 20, "60 to 80": 9, "80 to 100": 12, "100 to 120": 8, "120 to 140": 3, "over 140": 4}, "percent_of_heat_by_branch": {"1": 16, "2": 20, "3": 35, "4": 15, "5": 8, "6": 2, "7 to 18": 3}, "modes_that_carry_the_most_heat": [{"branch": 3, "at": "q = (0, 0, 1/11)", "equivalent_wavevectors": 2, "frequency_cm-1": 25, "speed_km_per_s": 5.1, "lifetime_ps": 160, "percent_of_heat": 2.8}, {"branch": 3, "at": "q = (1/5, 1/19, 0)", "equivalent_wavevectors": 4, "frequency_cm-1": 26, "speed_km_per_s": 4.7, "lifetime_ps": 92, "percent_of_heat": 2.3}, {"branch": 3, "at": "q = (0, 1/19, 0)", "equivalent_wavevectors": 2, "frequency_cm-1": 24, "speed_km_per_s": 5.0, "lifetime_ps": 130, "percent_of_heat": 2.0}, {"branch": 3, "at": "q = (1/5, 1/19, −1/11)", "equivalent_wavevectors": 4, "frequency_cm-1": 35, "speed_km_per_s": 5.0, "lifetime_ps": 60, "percent_of_heat": 1.7}, {"branch": 3, "at": "q = (1/5, 0, −1/11)", "equivalent_wavevectors": 2, "frequency_cm-1": 25, "speed_km_per_s": 5.0, "lifetime_ps": 89, "percent_of_heat": 1.5}, {"branch": 3, "at": "q = (0, 1/19, 1/11)", "equivalent_wavevectors": 4, "frequency_cm-1": 35, "speed_km_per_s": 5.0, "lifetime_ps": 50, "percent_of_heat": 1.4}, {"branch": 3, "at": "q = (1/5, 0, 1/11)", "equivalent_wavevectors": 2, "frequency_cm-1": 27, "speed_km_per_s": 4.4, "lifetime_ps": 140, "percent_of_heat": 1.3}, {"branch": 3, "at": "q = (1/5, 0, 0)", "equivalent_wavevectors": 2, "frequency_cm-1": 13, "speed_km_per_s": 2.2, "lifetime_ps": 360, "percent_of_heat": 1.2}], "heat_capacity_weighted_anharmonic_linewidth_percent_of_frequency": 2.0, "cubic_forces_at_classical_thermal_displacements_percent_of_harmonic": 16, "four_phonon_percent_of_heat_carrying_phonons_scattering": 4, "tunnelling_percent_of_conductivity": 1}, "ground_state": {"method": "r²SCAN+rVV10", "program": "dft", "energy_above_hull_meV_per_atom": 7, "magnetic_order": "none"}, "notes_on_the_results": {"notes": ["The direction of the lowest principal value lies along the normal to b and c.", "The conductivity would be 5% higher without four-phonon scattering, and 6% lower in the relaxation-time approximation.", "Our own correction for the longest sound waves, which phono3py's mesh samples poorly, gives 9% of the conductivity.", "By the fitted force constants, the lowest optical mode at Γ is 71 cm⁻¹, with 79% of its kinetic energy on Sn (41% on Sn1 and 37% on Sn2), 11% on S and 10% on Se; and the lowest mode of the waves that double the cell, at the zone-boundary point q = (1, 0, 0), is 25 cm⁻¹, moving the atoms mostly along b, with 61% of its kinetic energy on Sn (31% on Sn2 and 30% on Sn1), 21% on S and 18% on Se. Under 40 cm⁻¹ the fit can be off by tens of cm⁻¹, and can hide a weak instability. A mode can be low because its atoms are heavy, so these shares needn't show which atom is held most loosely.", "A separate calculation of its harmonic spectrum, by frozen waves, found no imaginary mode at its own wavevectors.", "The remaining notes are on the crystal's structure and ground state.", "The crystal's relaxation moved far from the starting structure."]}, "run_times": {"this_property": ["Drawing of randomly displaced supercells: 1 s on 4 vCPUs (AMD EPYC).", "r²SCAN+rVV10 single point, 122 runs: from 5 s (24 atoms, 18 k-points) to 21 s (30 atoms, 32 k-points) on 16 vCPUs (AMD EPYC), summing to 18 min.", "r²SCAN+rVV10 single point, 126 runs: from 11 s (18 atoms, 12 k-points) to 29 s (30 atoms, 2×2×2 k-mesh) on 4 vCPUs (AMD EPYC), summing to 34 min.", "r²SCAN DFPT permittivity and Born charges with their ground state (6 atoms, 120 k-points, 847-point k-mesh for the density and further k-points of its own for the field's response): 47 s on 16 vCPUs (AMD EPYC).", "phono3py and FourPhonon, phonon Boltzmann transport with three-phonon scattering and randomly sampled four-phonon processes, after a fit of force constants to given forces (6 atoms, 2,090 three-phonon q-points): 4.8 min on 16 vCPUs (AMD EPYC).", "Together these used 8.6 vCPU-hours."]}}